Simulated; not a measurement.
{"formula": "MnCoAlSi", "space_group": "Pmmm", "property": "optical response and colour of a metal", "method": {"name": "r²SCAN", "program": "dft", "known_error": "In our tests on 21 metals, its reflectance near 633 nm missed the measured one by 4 percentage points in the median, but by 19 to 28 in copper, TiN and AuAl₂, and in an earlier test by 38 in VN."}, "notes": ["The spectrum is that of independent particles, without local fields or spin–orbit coupling. The free electrons' damping isn't calculated, but taken as 0.1 eV. The transitions between bands are smeared by 0.1 eV, and their lifetimes, which would smooth peaks and dips, are left out.", "A reflectance is a flat surface's at normal incidence, and the colour is that of its mirror reflection in daylight. They and ε are means over polarisations. The film is free-standing and has that mean ε, and the sunlight is AM1.5G. The sphere is far smaller than the wavelength, and a value for a range is a mean over photon energy.", "These are the figures of the magnetic order that is given, and can change much with that order. The plasma energy and colour can be far off if the moments are false.", "The lowest plasmon is taken as the first energy at which ε₁ rises through zero with an ε₂ under 2, or under 5 if that zero is sharp. The strongest peak of energy loss can lie far higher. Over 8 eV ε₁ often grazes zero, so the plasmon can be many eV wide, and another zero could have counted. Its energy hasn't been tested against measurement.", "The remaining notes are on the crystal's structure and ground state.", "r²SCAN puts the magnetic metals Cr, Fe and Co too low in energy beside many of their compounds, so one that has been made can seem unstable, most of all where that element is among its competing phases.", "r²SCAN can give a metal moments that are too large, or that the real one lacks, and can choose the wrong order."], "structure": {"cell": {"a": 2.781, "b": 3.967, "c": 4.026}, "sites": [["Mn", "1a", 0, 0, 0], ["Co", "1g", 0, 0.5, 0.5], ["Al", "1d", 0.5, 0, 0.5], ["Si", "1f", 0.5, 0.5, 0]], "relaxed_in": "r²SCAN", "starting_structure": "a calculated one from the Alexandria database"}, "values": {"unscreened_plasma_energy_of_free_electrons_eV": 4.78, "least_unscreened_plasma_energy_over_polarisations_eV": 4.44, "polarisation_of_plasmon_and_onset": "along a", "lowest_plasmon_eV": 22.37, "interband_onset_eV": null, "reflectance_percent": {"450 nm": 42, "550 nm": 44, "633 nm": 45, "650 nm": 45}, "permittivity_at_633_nm": {"ε1": 4.4, "ε2": 15}, "interband_ε2": {"0.5 eV": 18, "0.75 eV": 14, "1 eV": 16, "1.25 eV": 18, "1.5 eV": 17, "2 eV": 15, "3 eV": 12, "5 eV": 7.1}, "colour_CIELAB": {"L*": 72, "a*": 0, "b*": 2, "C*": 2}, "sunlight_absorbed_by_an_opaque_piece_percent": 50, "daylight_through_a_10_nm_film_percent": 30, "width_of_hyperbolic_range_eV": 0.0, "absorption_of_a_small_sphere_in_water_um2_per_um3": {"400 to 700 nm": 15, "700 to 1350 nm": 7.2}, "mean_interband_ε2_from_800_to_2500_nm": 16}, "ground_state": {"method": "r²SCAN", "program": "dft", "energy_above_hull_meV_per_atom": 105, "magnetic_order": "ferrimagnetic"}, "notes_on_the_results": {"notes": ["The free electrons' plasma energy is 4.78 eV (5.2 along a, 4.7 along b and 4.4 along c). The plasmon is given for light polarised along a, where the crystal conducts best. That polarisation's ε₁ first rises through zero at 1.63 eV, but with an ε₂ of 16 that is too damped to count as a plasmon. The lowest zero that is sharp, or has little loss, is the plasmon at 22.37 eV.", "Up to 8 eV, the mean ε₂ of the transitions between bands has a local peak of 19 at 1.3 eV. For light polarised along a, the ε₂ of the transitions between bands is already over 1 at 0.3 eV, the lowest energy that is looked at, so no onset is given. A clear window, in which it stays under 1 just above the plasmon, is looked for only where the plasmon lies under 5 eV.", "At 633 nm, depending on the polarisation, it reflects 48% along a, 43% along b and 44% along c, a contrast of 5 points.", "Between 0.5 and 5 eV, a small sphere of it in water absorbs with its most prominent peak at 4.04 eV, where its cross-section for each volume is 34 μm² per μm³ and ε is 2.1 + 7.0i for the polarisation that absorbs most. The sphere's plasmon needs ε₁ near −3.5 and a small ε₂.", "From 0.96 eV to 1.62 eV, ε₁ is negative for one polarisation and positive for another, and that is the widest of several such stretches. But to count as hyperbolic it has to be larger in size than ε₂ in both, and no such range is 0.05 eV wide. Within that stretch it comes nearest at 1.06 eV, where ε is −7.4 + 25i along a, 3.3 + 16i along b and 4.4 + 14i along c."]}, "run_times": {"this_property": ["r²SCAN single point with independent-particle optics (4 atoms, 4,608 k-points, 2,304-point k-mesh for the optics, 47 bands, k·p interpolation between the k-points, spin-polarised): 42 s on 16 vCPUs (Intel Xeon)."]}}